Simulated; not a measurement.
{"formula": "Cm2PoO2", "space_group": "I4/mmm", "property": "Bader charges", "method": {"name": "r²SCAN, with Bader's analysis of the density", "program": "our DFT code", "known_error": "In our tests on over 100 crystals, our DFT code's and VASP's mean charges of an element differed by 0.01 e in the median, and by about 0.3 e at most, in perchlorates, where our DFT code's match a calculation with all the electrons."}, "notes": ["A Bader charge is not an oxidation state: in a salt it's usually smaller, and in an alloy it also counts how the atoms share the space.", "Our own script averages the atoms' charges, and gives any maximum of the density on a bond between two like atoms of a non-metal or metalloid to those atoms.", "The values leave out spin–orbit coupling.", "The remaining notes are on the crystal's structure and ground state.", "Rough estimates, from structures that learned potentials relaxed, put some other structures of this formula higher, and DFT didn't calculate them.", "Nearly all the compounds of Cm and Po from which the hull is built are copies of like elements' compounds, so a missing competing phase is likelier than usual.", "The ground state's two gaps alone don't show whether spin–orbit coupling has inverted the bands.", "Without spin–orbit coupling, the gap in r²SCAN of a compound of Pb, Bi or Po can be far wider than the real one, as it is in PbTe and Bi₂Te₃.", "With spin–orbit coupling a gap in r²SCAN is usually too narrow, unless the bands are inverted, so it needn't be nearer the real one than the gap without.", "r²SCAN can choose the wrong magnetic order, or give one to a crystal that really has none."], "caution": "The crystal's structure or ground state is in some doubt; see the notes after the results.", "values": {"mean_charges_e": {"Cm": 1.94, "Po": -1.19, "O": -1.34}, "mean_basin_volumes_Å3": {"Cm": 19.1, "Po": 42.0, "O": 12.8}}, "structure": {"cell": {"a": 4.045, "c": 12.941}, "sites": [["Cm", "4e", 0, 0, 0.3388], ["Po", "2a", 0, 0, 0], ["O", "4d", 0, 0.5, 0.25]], "relaxed_in": "r²SCAN", "starting_structure": "a guess, made by putting other elements into another crystal's structure, with its cell estimated from like compounds, by learned potentials and a fit to DFT's volumes"}, "ground_state": {"method": "r²SCAN", "program": "our DFT code", "energy_above_hull_meV_per_atom": 0, "magnetic_order": "antiferromagnetic"}, "notes_on_the_results": {"notes": ["The remaining notes are on the crystal's structure and ground state.", "In rougher runs, whose k-points may differ, another magnetic order lies only 2.8 meV per Cm above the one that is given, and has a gap in r²SCAN that is about 0.4 eV wider."]}, "run_times": {"this_property": ["Our DFT code, r²SCAN single point with Bader charges (10 atoms, 243 k-points, spin-polarised): 73 s on 4 vCPUs (Intel Xeon)."]}}